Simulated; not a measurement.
{"formula": "NbVSi2As2", "space_group": "P4mm", "property": "electric field gradients and quadrupole couplings", "method": {"name": "r²SCAN", "program": "dft", "known_error": "In our tests on 74 crystals, 83 quadrupole couplings of various elements lay typically 10% from the measured ones, and within 25% four times in five, though small ones can be far off."}, "notes": ["The gradients are for atoms at rest. Vzz is the tensor's principal value of largest size. A coupling is the size of eQVzz/h, for the isotope's tabulated quadrupole moment Q (Stone, IAEA, INDC(NDS)-0833, 2021). A site's number counts its element's sites in the structure's order."], "caution": "Some of these results are doubtful; see the notes after them.", "values": {"sites": {"Nb": {"Vzz_1e21_V_per_m2": -3.94, "asymmetry": 0.0, "isotope": "93Nb", "quadrupole_coupling_size_MHz": 30.5, "highest_NQR_line_MHz": 5.08}, "V": {"Vzz_1e21_V_per_m2": -4.55, "asymmetry": 0.0, "isotope": "51V", "quadrupole_coupling_size_MHz": 5.73, "highest_NQR_line_MHz": 1.23}, "Si": {"Vzz_1e21_V_per_m2": -3.63, "asymmetry": 0.05}, "As1": {"Vzz_1e21_V_per_m2": 1.81, "asymmetry": 0.0, "Vzz_axis": "along c (towards a neighbouring Nb)", "isotope": "75As", "quadrupole_coupling_size_MHz": 13.6, "highest_NQR_line_MHz": 6.8}, "As2": {"Vzz_1e21_V_per_m2": 2.2, "asymmetry": 0.0, "Vzz_axis": "along c (towards a neighbouring V)", "isotope": "75As", "quadrupole_coupling_size_MHz": 16.6, "highest_NQR_line_MHz": 8.28}}}, "structure": {"cell": {"a": 3.449, "c": 7.687}, "sites": [["Nb", "1a", 0, 0, 0], ["V", "1b", 0.5, 0.5, 0.4927], ["Si", "2c", 0.5, 0, 0.7363], ["As", "1a", 0, 0, 0.3688], ["As", "1b", 0.5, 0.5, 0.142]], "relaxed_in": "r²SCAN", "starting_structure": "a calculated one from the Open Quantum Materials Database"}, "ground_state": {"method": "r²SCAN", "program": "dft", "energy_above_hull_meV_per_atom": 18, "magnetic_order": "none"}, "notes_on_the_results": {"notes": ["By Löwdin's projections, As1's p orbital along the axis of Vzz holds 1.15 electrons, and the two across it 1.18 each on average; As2's p orbital along the axis of Vzz holds 1.18 electrons, and the two across it 1.15 each on average. These counts move charge from anions to cations, so they compare only between sites with like neighbours, and to about 0.03 electron. In our tests an imbalance of under 0.2 electron followed the gradient poorly.", "At Nb, V and Si, a coarser mesh of k-points may change the gradient by up to a quarter, or by 0.04 × 10²¹ V/m² where it is small."]}, "run_times": {"this_property": ["r²SCAN single point with electric field gradients (6 atoms, 4,332 k-points): 12 s on 16 vCPUs (AMD EPYC).", "r²SCAN single point with electric field gradients (6 atoms, 1,944 k-points): 29 s on 4 vCPUs (AMD EPYC).", "r²SCAN single point (6 atoms, 968 k-points): 23 s on 4 vCPUs (AMD EPYC).", "Together these used 6.7 vCPU-minutes."]}}